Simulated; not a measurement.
{"formula": "C11H8ClN3O", "space_group": "P-1", "property": "electric field gradients and quadrupole couplings", "method": {"name": "r²SCAN+rVV10", "program": "dft", "known_error": "In our tests on 74 crystals, 83 quadrupole couplings of various elements lay typically 10% from the measured ones, and within 25% four times in five, though small ones can be far off."}, "notes": ["The gradients are for atoms at rest. Vzz is the tensor's principal value of largest size. A coupling is the size of eQVzz/h, for the isotope's tabulated quadrupole moment Q (Stone, IAEA, INDC(NDS)-0833, 2021). A site's number counts its element's sites in the structure's order.", "Our tests had no ²H, and no ¹⁴N in a molecule. Where water or a CH₃, NH₃ or NH₄ group turns, a measured coupling is an average, and can be far smaller.", "The remaining notes are on the crystal's structure and ground state.", "In a crystal of molecules, the gap in r²SCAN+rVV10 was typically 35 to 45% narrower than by G₀W₀ in our tests."], "values": {"sites": {"C1": {"Vzz_1e21_V_per_m2": -2.97, "asymmetry": 0.01}, "C2": {"Vzz_1e21_V_per_m2": 2.41, "asymmetry": 0.57}, "C3": {"Vzz_1e21_V_per_m2": -3.37, "asymmetry": 0.76}, "C4": {"Vzz_1e21_V_per_m2": 3.02, "asymmetry": 0.59}, "C5": {"Vzz_1e21_V_per_m2": 3.42, "asymmetry": 0.56}, "C6": {"Vzz_1e21_V_per_m2": 2.58, "asymmetry": 0.21}, "C7": {"Vzz_1e21_V_per_m2": 2.72, "asymmetry": 0.39}, "C8": {"Vzz_1e21_V_per_m2": 2.58, "asymmetry": 0.2}, "C9": {"Vzz_1e21_V_per_m2": 3.29, "asymmetry": 0.5}, "C10": {"Vzz_1e21_V_per_m2": 2.42, "asymmetry": 0.2}, "C11": {"Vzz_1e21_V_per_m2": 3.08, "asymmetry": 0.67}, "H1": {"Vzz_1e21_V_per_m2": 3.35, "asymmetry": 0.18, "isotope": "2H", "quadrupole_coupling_size_MHz": 0.232, "highest_NQR_line_MHz": 0.184}, "H2": {"Vzz_1e21_V_per_m2": 2.72, "asymmetry": 0.05, "isotope": "2H", "quadrupole_coupling_size_MHz": 0.188, "highest_NQR_line_MHz": 0.143}, "H3": {"Vzz_1e21_V_per_m2": 2.81, "asymmetry": 0.06, "isotope": "2H", "quadrupole_coupling_size_MHz": 0.194, "highest_NQR_line_MHz": 0.148}, "H4": {"Vzz_1e21_V_per_m2": 2.91, "asymmetry": 0.06, "isotope": "2H", "quadrupole_coupling_size_MHz": 0.201, "highest_NQR_line_MHz": 0.154}, "H5": {"Vzz_1e21_V_per_m2": 2.88, "asymmetry": 0.05, "isotope": "2H", "quadrupole_coupling_size_MHz": 0.199, "highest_NQR_line_MHz": 0.152}, "H6": {"Vzz_1e21_V_per_m2": 2.78, "asymmetry": 0.09, "isotope": "2H", "quadrupole_coupling_size_MHz": 0.192, "highest_NQR_line_MHz": 0.149}, "H7": {"Vzz_1e21_V_per_m2": 2.9, "asymmetry": 0.06, "isotope": "2H", "quadrupole_coupling_size_MHz": 0.201, "highest_NQR_line_MHz": 0.154}, "H8": {"Vzz_1e21_V_per_m2": 2.69, "asymmetry": 0.08, "isotope": "2H", "quadrupole_coupling_size_MHz": 0.186, "highest_NQR_line_MHz": 0.143}, "O": {"Vzz_1e21_V_per_m2": -15.4, "asymmetry": 0.19, "isotope": "17O", "quadrupole_coupling_size_MHz": 9.53, "highest_NQR_line_MHz": 2.84}, "N1": {"Vzz_1e21_V_per_m2": -10.5, "asymmetry": 0.48, "isotope": "14N", "quadrupole_coupling_size_MHz": 5.2, "highest_NQR_line_MHz": 4.53}, "N2": {"Vzz_1e21_V_per_m2": -6.72, "asymmetry": 0.34, "isotope": "14N", "quadrupole_coupling_size_MHz": 3.32, "highest_NQR_line_MHz": 2.77}, "N3": {"Vzz_1e21_V_per_m2": -10.1, "asymmetry": 0.45, "isotope": "14N", "quadrupole_coupling_size_MHz": 4.99, "highest_NQR_line_MHz": 4.3}, "Cl": {"Vzz_1e21_V_per_m2": 34.8, "asymmetry": 0.08, "Vzz_axis": "towards a neighbouring C", "isotope": "35Cl", "quadrupole_coupling_size_MHz": 68.7, "highest_NQR_line_MHz": 34.4}}}, "structure": {"cell": {"a": 5.811, "b": 7.067, "c": 12.967, "alpha": 99.9, "beta": 97.62, "gamma": 110.93}, "sites": [["C", "2i", 0.0273, 0.2097, 0.4526], ["C", "2i", 0.0436, 0.4751, 0.7322], ["C", "2i", 0.05, 1.0013, 0.7587], ["C", "2i", 0.0787, 0.6456, 0.3807], ["C", "2i", 0.1074, 0.4803, 0.2002], ["C", "2i", 0.1941, 0.1147, 0.2999], ["C", "2i", 0.2177, 0.9089, 0.6067], ["C", "2i", 0.2321, 0.2195, 0.405], ["C", "2i", 0.2363, 0.6866, 0.9347], ["C", "2i", 0.2551, 0.0144, 0.7123], ["C", "2i", 0.3881, 0.6436, 0.8672], ["H", "2i", 0.2652, 0.3738, 0.5993], ["H", "2i", 0.3082, 0.5301, 0.2304], ["H", "2i", 0.3172, 0.7724, 0.0174], ["H", "2i", 0.3538, 0.125, 0.2636], ["H", "2i", 0.3775, 0.9243, 0.5701], ["H", "2i", 0.4221, 0.3071, 0.4515], ["H", "2i", 0.4448, 0.1096, 0.7574], ["H", "2i", 0.41, 0.3054, 0.1039], ["O", "2i", 0.3069, 0.7016, 0.4128], ["N", "2i", 0.0115, 0.3746, 0.0987], ["N", "2i", 0.0824, 0.3177, 0.5598], ["N", "2i", 0.2919, 0.5375, 0.7656], ["Cl", "2i", 0.0933, 0.132, 0.8905]], "relaxed_in": "r²SCAN+rVV10", "starting_structure": "a measured one from the Crystallography Open Database"}, "ground_state": {"method": "r²SCAN+rVV10", "program": "dft", "energy_above_hull_meV_per_atom": 284, "magnetic_order": "none"}, "notes_on_the_results": {"notes": ["By Löwdin's projections, Cl's p orbital along the axis of Vzz holds 1.27 electrons, and the two across it 1.94 each on average. These counts move charge from anions to cations, so they compare only between sites with like neighbours, and to about 0.03 electron. In our tests such counts followed large changes of a gradient, but not always those of about 10%."]}, "run_times": {"this_property": ["r²SCAN+rVV10 single point with electric field gradients (48 atoms, 96 k-points): 24 s on 16 vCPUs (AMD EPYC).", "r²SCAN+rVV10 single point (48 atoms, 96 k-points): 31 s on 16 vCPUs (AMD EPYC).", "Together these used 15 vCPU-minutes."]}}